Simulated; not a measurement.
{"series": "GaN with n Gd on cation sites, in a cell of 48 formula units, as a film at +2% strain", "what_changes": "the number n", "about": "These values are gathered from the members' own records, and the series may have further members that aren't given here. A pair of members is compared in the methods that have both. The methods disagree on it if two put it in opposite orders, each by more than any stated margin, and it's otherwise too close to tell if one is within that margin. Signs are counted likewise. A percentage is null where the mean size is within the margin. Agreement between methods doesn't show that they're right.", "quantities": [{"quantity": "the wurtzite phase's gap, in eV", "methods_and_checks": ["DFT, from structures that the learned potential PET-MAD proposed. Each semilocal functional has its own relaxations, and any other method is a single point on those of r²SCAN+rVV10. A film is a bulk cell, strained from its own composition's stress-free wurtzite phase. The gap counts a defect's level. The nearest checks against measurements follow. The HSE06 gap, against AlScN, AlBN, AlYN and ZnMgO films: 12% off on 13 values (mark 10%); the changes are 39% off; 7 of 8 go the right way. This missed our marks."], "members": [{"member": "n = 0 (Ga48N48)", "r²SCAN+rVV10": 2.12, "r²SCAN": 2.11, "PBEsol": 1.66, "LDA": 1.9, "HSE06": 3.0, "G₀W₀@r²SCAN": 3.29}, {"member": "n = 4 (Ga44Gd4N48)", "r²SCAN+rVV10": 2.03, "r²SCAN": 2.03, "PBEsol": 1.59, "LDA": 1.81, "HSE06": 2.88}, {"member": "n = 8 (Ga40Gd8N48)", "r²SCAN+rVV10": 1.99, "r²SCAN": 1.99, "PBEsol": 1.57, "LDA": 1.77, "HSE06": 2.81}, {"member": "n = 16 (Ga32Gd16N48)", "r²SCAN+rVV10": 1.97, "r²SCAN": 1.98, "PBEsol": 1.57, "LDA": 1.72, "HSE06": 2.74}], "agreement": {"margin": 0.03, "all methods": {"on_each_member's_sign": {"agree": 4, "disagree": 0}, "on_each_pair's_order": {"agree": 3, "disagree": 0, "too_close_to_tell": 3}}, "r²SCAN against r²SCAN+rVV10": {"on_each_member's_sign": {"agree": 4, "disagree": 0}, "on_each_pair's_order": {"agree": 5, "disagree": 0, "too_close_to_tell": 1}, "mean_difference": 0.0, "mean_absolute_difference_as_percent_of_the_mean_size": 0.2, "mean_absolute_difference_in_changes_between_members_as_percent_of_their_mean_size": 12.2}, "PBEsol against r²SCAN+rVV10": {"on_each_member's_sign": {"agree": 4, "disagree": 0}, "on_each_pair's_order": {"agree": 3, "disagree": 0, "too_close_to_tell": 3}, "mean_difference": -0.43, "mean_absolute_difference_as_percent_of_the_mean_size": 21.2, "mean_absolute_difference_in_changes_between_members_as_percent_of_their_mean_size": 40.8}, "LDA against r²SCAN+rVV10": {"on_each_member's_sign": {"agree": 4, "disagree": 0}, "on_each_pair's_order": {"agree": 5, "disagree": 0, "too_close_to_tell": 1}, "mean_difference": -0.227, "mean_absolute_difference_as_percent_of_the_mean_size": 11.2, "mean_absolute_difference_in_changes_between_members_as_percent_of_their_mean_size": 18.4}, "HSE06 against r²SCAN+rVV10": {"on_each_member's_sign": {"agree": 4, "disagree": 0}, "on_each_pair's_order": {"agree": 5, "disagree": 0, "too_close_to_tell": 1}, "mean_difference": 0.83, "mean_absolute_difference_as_percent_of_the_mean_size": 40.9, "mean_absolute_difference_in_changes_between_members_as_percent_of_their_mean_size": 73.5}}}, {"quantity": "the barrier to uniform reversal by the layered hexagonal structure, in meV per formula unit", "methods_and_checks": ["DFT, from structures that the learned potential PET-MAD proposed. Each semilocal functional has its own relaxations, and any other method is a single point on those of r²SCAN+rVV10. A film is a bulk cell, strained from its own composition's stress-free wurtzite phase. A barrier is its top over the starting state, so it leaves out the larger climb from any lower structure on the way. Barriers have no measured values. The nearest checks against measurements follow, for r²SCAN+rVV10. The steepest slope of a uniform reversal's energy against its polarisation, in stress-free cells, against alloy films' coercive fields: 4.0 times as large on 9 values (mark 50%). This missed our marks. In clamped AlScN it's 6 times. Films switch by nuclei and moving walls. That slope's relative changes, against those of coercive fields: the changes are 39% off; 12 of 14 go the right way. This met our marks."], "members": [{"member": "n = 0 (Ga48N48)", "r²SCAN+rVV10": 486.6, "r²SCAN": 486.4, "PBEsol": 464.2, "LDA": 485.2, "HSE06": 491.6, "RPA@r²SCAN": 494.3}, {"member": "n = 4 (Ga44Gd4N48)", "r²SCAN+rVV10": 423.2, "r²SCAN": 423.2, "PBEsol": 399.3, "LDA": 417.5, "HSE06": 429.4}, {"member": "n = 8 (Ga40Gd8N48)", "r²SCAN+rVV10": 376.3, "r²SCAN": 375.8, "PBEsol": 350.7, "LDA": 367.0, "HSE06": 382.9}, {"member": "n = 16 (Ga32Gd16N48)", "r²SCAN+rVV10": 281.6, "r²SCAN": 279.7, "PBEsol": 259.1, "LDA": 272.1, "HSE06": 287.3}], "agreement": {"margin": 2.0, "all methods": {"on_each_member's_sign": {"agree": 4, "disagree": 0}, "on_each_pair's_order": {"agree": 6, "disagree": 0}}, "r²SCAN against r²SCAN+rVV10": {"on_each_member's_sign": {"agree": 4, "disagree": 0}, "on_each_pair's_order": {"agree": 6, "disagree": 0}, "mean_difference": -0.65, "mean_absolute_difference_as_percent_of_the_mean_size": 0.2, "mean_absolute_difference_in_changes_between_members_as_percent_of_their_mean_size": 0.9}, "PBEsol against r²SCAN+rVV10": {"on_each_member's_sign": {"agree": 4, "disagree": 0}, "on_each_pair's_order": {"agree": 6, "disagree": 0}, "mean_difference": -23.6, "mean_absolute_difference_as_percent_of_the_mean_size": 6.0, "mean_absolute_difference_in_changes_between_members_as_percent_of_their_mean_size": 1.7}, "LDA against r²SCAN+rVV10": {"on_each_member's_sign": {"agree": 4, "disagree": 0}, "on_each_pair's_order": {"agree": 6, "disagree": 0}, "mean_difference": -6.48, "mean_absolute_difference_as_percent_of_the_mean_size": 1.7, "mean_absolute_difference_in_changes_between_members_as_percent_of_their_mean_size": 4.2}, "HSE06 against r²SCAN+rVV10": {"on_each_member's_sign": {"agree": 4, "disagree": 0}, "on_each_pair's_order": {"agree": 6, "disagree": 0}, "mean_difference": 5.87, "mean_absolute_difference_as_percent_of_the_mean_size": 1.5, "mean_absolute_difference_in_changes_between_members_as_percent_of_their_mean_size": 0.8}}}, {"quantity": "the barrier on the lowest free path found, in meV per formula unit", "methods_and_checks": ["DFT, from structures that the learned potential PET-MAD proposed. Each semilocal functional has its own relaxations, and any other method is a single point on those of r²SCAN+rVV10. A film is a bulk cell, strained from its own composition's stress-free wurtzite phase. A barrier is its top over the starting state, so it leaves out the larger climb from any lower structure on the way. On a free path the rows of atoms needn't reverse in step, so its barrier depends on the cell's size. The main method is r²SCAN+rVV10. The other methods have only the saddle that is highest in the main one. Barriers have no measured values. The nearest checks against measurements follow, for r²SCAN+rVV10. The steepest slope of a uniform reversal's energy against its polarisation, in stress-free cells, against alloy films' coercive fields: 4.0 times as large on 9 values (mark 50%). This missed our marks. In clamped AlScN it's 6 times. Films switch by nuclei and moving walls. That slope's relative changes, against those of coercive fields: the changes are 39% off; 12 of 14 go the right way. This met our marks."], "members": [{"member": "n = 0 (Ga48N48)", "r²SCAN+rVV10": 114.9, "r²SCAN": 109.5, "PBEsol": 107.8, "LDA": 115.0, "HSE06": 108.0}, {"member": "n = 4 (Ga44Gd4N48)", "r²SCAN+rVV10": 91.0, "r²SCAN": 86.3, "PBEsol": 85.6, "LDA": 91.3, "HSE06": 84.7}, {"member": "n = 8 (Ga40Gd8N48)", "r²SCAN+rVV10": 80.8, "r²SCAN": 76.7, "PBEsol": 76.4, "LDA": 81.3, "HSE06": 75.7}, {"member": "n = 16 (Ga32Gd16N48)", "r²SCAN+rVV10": 49.7, "r²SCAN": 45.4, "PBEsol": 47.1, "LDA": 51.0, "HSE06": 42.4}], "agreement": {"margin": 2.0, "all methods": {"on_each_member's_sign": {"agree": 4, "disagree": 0}, "on_each_pair's_order": {"agree": 6, "disagree": 0}}, "r²SCAN against r²SCAN+rVV10": {"on_each_member's_sign": {"agree": 4, "disagree": 0}, "on_each_pair's_order": {"agree": 6, "disagree": 0}, "mean_difference": -4.63, "mean_absolute_difference_as_percent_of_the_mean_size": 5.5, "mean_absolute_difference_in_changes_between_members_as_percent_of_their_mean_size": 2.1}, "PBEsol against r²SCAN+rVV10": {"on_each_member's_sign": {"agree": 4, "disagree": 0}, "on_each_pair's_order": {"agree": 6, "disagree": 0}, "mean_difference": -4.88, "mean_absolute_difference_as_percent_of_the_mean_size": 5.8, "mean_absolute_difference_in_changes_between_members_as_percent_of_their_mean_size": 7.0}, "LDA against r²SCAN+rVV10": {"on_each_member's_sign": {"agree": 4, "disagree": 0}, "on_each_pair's_order": {"agree": 6, "disagree": 0}, "mean_difference": 0.55, "mean_absolute_difference_as_percent_of_the_mean_size": 0.7, "mean_absolute_difference_in_changes_between_members_as_percent_of_their_mean_size": 1.8}, "HSE06 against r²SCAN+rVV10": {"on_each_member's_sign": {"agree": 4, "disagree": 0}, "on_each_pair's_order": {"agree": 6, "disagree": 0}, "mean_difference": -6.4, "mean_absolute_difference_as_percent_of_the_mean_size": 7.6, "mean_absolute_difference_in_changes_between_members_as_percent_of_their_mean_size": 3.5}}}, {"quantity": "the polarisation that reverses by the layered hexagonal structure, in μC/cm²", "methods_and_checks": ["DFT, from structures that the learned potential PET-MAD proposed. Each semilocal functional has its own relaxations, and any other method is a single point on those of r²SCAN+rVV10. A film is a bulk cell, strained from its own composition's stress-free wurtzite phase. The nearest checks against measurements follow, for r²SCAN+rVV10. The polarisation, against the remanent one of AlScN, AlBN, AlYN, AlGdN, GaScN and ZnMgO films: 7% off on 15 values (mark 10%); the changes are 37% off; 6 of 6 go the right way. This met our marks."], "members": [{"member": "n = 0 (Ga48N48)", "r²SCAN+rVV10": 126.8, "r²SCAN": 126.2, "PBEsol": 126.3, "LDA": 128.9}, {"member": "n = 4 (Ga44Gd4N48)", "r²SCAN+rVV10": 119.2, "r²SCAN": 118.9, "PBEsol": 118.9, "LDA": 121.1}, {"member": "n = 8 (Ga40Gd8N48)", "r²SCAN+rVV10": 112.1, "r²SCAN": 111.9, "PBEsol": 111.9, "LDA": 113.8}, {"member": "n = 16 (Ga32Gd16N48)", "r²SCAN+rVV10": 97.7, "r²SCAN": 97.8, "PBEsol": 97.3, "LDA": 98.9}], "agreement": {"margin": 0.3, "all methods": {"on_each_member's_sign": {"agree": 4, "disagree": 0}, "on_each_pair's_order": {"agree": 6, "disagree": 0}}, "r²SCAN against r²SCAN+rVV10": {"on_each_member's_sign": {"agree": 4, "disagree": 0}, "on_each_pair's_order": {"agree": 6, "disagree": 0}, "mean_difference": -0.25, "mean_absolute_difference_as_percent_of_the_mean_size": 0.3, "mean_absolute_difference_in_changes_between_members_as_percent_of_their_mean_size": 2.3}, "PBEsol against r²SCAN+rVV10": {"on_each_member's_sign": {"agree": 4, "disagree": 0}, "on_each_pair's_order": {"agree": 6, "disagree": 0}, "mean_difference": -0.35, "mean_absolute_difference_as_percent_of_the_mean_size": 0.3, "mean_absolute_difference_in_changes_between_members_as_percent_of_their_mean_size": 1.1}, "LDA against r²SCAN+rVV10": {"on_each_member's_sign": {"agree": 4, "disagree": 0}, "on_each_pair's_order": {"agree": 6, "disagree": 0}, "mean_difference": 1.73, "mean_absolute_difference_as_percent_of_the_mean_size": 1.5, "mean_absolute_difference_in_changes_between_members_as_percent_of_their_mean_size": 3.1}}}]}